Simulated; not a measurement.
{"fragment": "MoI2", "formula": "MoI2", "face": "Mo₅Si₃(110)", "about": "Part of a network of reactions for the thermal atomic layer deposition of Mo5Si3 on itself. The slab was cut from the crystal at rev-vdW-DF2's lattice (a = 9.661, c = 4.905 Å), and is 6.8 Å thick, with its lowest 39% of atoms held and Si outermost. In rev-vdW-DF2 it had the lowest surface energy of 18 endings of 3 low-index faces that aren't polar, each in its smallest cell, at chemical potentials midway between those of the film's equilibria with its two neighbouring solids. In rev-vdW-DF2's tests of this slab with Cl, CO and an adatom, a finer k-mesh than the energies' moved an energy of adsorption by up to 0.01 eV (0.7%), a wider cell (where the site was the same) by 0.010 eV (0.5%), and more held layers by 0.11 eV (5.8%), where the percentages are of those energies' mean size.", "method": "Plane-wave PAW DFT. rev-vdW-DF2 made the structures and vibrations, from starts that learned potentials proposed, and r²SCAN+rVV10, optB88-vdW and RPBE are single points on those structures. optB88-vdW is close kin to rev-vdW-DF2, so their agreement shows little, and RPBE has no dispersion, so it binds large fragments too weakly. A star marks what is adsorbed. Each fragment is alone in its cell on a clean face, where a film that grows is crowded and rough. Energies are electronic, with no zero-point energy unless they say so. The slab is Mo30Si24, with its lowest 21 atoms held, in a cell of 1.01 nm² by 22.5 Å, with a dipole correction. Its k-mesh is 2×2 shifted for structures and 3×3 for energies, which are extrapolated from a Gaussian smearing of 0.2 eV. Each energy had a search for lower electronic states. rev-vdW-DF2's also tested for a magnet, and the other methods have spin only where it found one. Free molecules and solids were relaxed in rev-vdW-DF2 too, in cells and meshes of their own, and each method has one cutoff for them and the slab. Atoms count as bonded within 1.22 times the sum of their covalent radii plus 0.1 Å, and hollows of different stacking aren't told apart. Wavenumbers are with the slab held still, so by the reduced mass the stretch of a bond to one of its atoms is too low, by up to about half where that atom is much the lighter.", "search": "The learned potential PET-MAD relaxed 112 starts, which were made by docking it at random sites. It then tried 64 changes to the lowest. Another learned potential relaxed 144 more starts. DFT relaxed 2 of the proposed structures.", "known_errors": ["Against 9 binding energies of H, O and small molecules on Ru, Rh and Ir, derived from measurements, the mean absolute error was 0.33 eV (29% of the mean size) in rev-vdW-DF2, 0.49 (43%) in r²SCAN+rVV10, 0.33 (29%) in optB88-vdW and 0.29 (25%) in RPBE. In rev-vdW-DF2, all of them were too strong. RPBE's error is mostly that of NH₃ and two alkanes, which it binds too weakly or not at all. In rev-vdW-DF2, 7 differences between them of over 0.2 eV (0.61 on average) were 25% off, and 100% had the right sign. So rev-vdW-DF2 missed our pass mark (0.2 eV and 25%, with differences under 50% off and 85% right in sign). Trends between faces are barely tested. No measured case had a halogen, a precursor or a large ligand, or was on Mo or a compound.", "In all 26 whole reactions that were checked against tabulated enthalpies (of metal halides, carbonyls and RuO₄), all four methods put the way from the gaseous precursor to the film too far uphill, by a mean 1.6 to 1.9 eV a molecule (47% to 57% of the mean size). Their spread doesn't show this error, and how it's shared among the steps is unknown.", "A random 75 early fragments were searched again, about three times as hard and from another seed. In rev-vdW-DF2 that found a state over 0.1 eV lower (3% of a mean formation energy) in 6 of them, by at most 0.8 eV. The larger ones among them had had about 50 to 65 starts on PET-MAD, where later ones have 112."], "first_starts_that_became_something_else_on_PET-MAD": {"MoI* + I*": 2}, "formation_energy_eV": {"reaction": "Mo(solid) + 2 HI(g) → MoI2* + H2(g)", "rev-vdW-DF2": -3.54, "r²SCAN+rVV10": -3.82, "optB88-vdW": -3.55, "RPBE": -2.49, "range": "1.33 eV, 40% of their mean size (0.28 eV without RPBE)", "signs": "agree"}, "in_rev-vdW-DF2": {"bonded": "Mo to 3 Mo and 3 Si; I to 2 Mo (×2)", "bonds_to_the_slab_Å": {"Mo1–Si(s)": [2.38, 2.45, 2.45], "Mo1–Mo(s)": [2.83, 2.97, 2.97], "I2–Mo(s)": [2.81, 2.94], "I3–Mo(s)": [2.81, 2.94]}, "own_bonds_Å": {"Mo1–I2": 2.83, "Mo1–I3": 2.83}, "bader_charge_e": -0.42, "bader_charges_e": {"Mo1": 0.26, "I2": -0.34, "I3": -0.34}, "work_function_eV": {"clean": 4.92, "with_it": 4.41}, "d_band_centre_of_the_bonded_atoms_when_clean_eV": -0.34, "largest_move_of_a_slab_atom_Å": 0.21, "wavenumbers_cm-1": "61 67 76 84 114 118 197 202 220", "structure_Å": "Mo1 0.00 0.00 0.69; I2 -0.70 2.58 1.62; I3 2.62 -0.51 1.62; Mo(s) -0.64 -0.69 -1.98; Si(s) 1.07 1.15 -1.09; Mo(s) -1.72 1.83 -0.90; Mo(s) 1.96 -1.58 -0.90; Si(s) -2.29 -0.64 0.10; Si(s) -0.47 -2.34 0.10; Mo(s) 0.13 3.76 -0.94; Mo(s) 3.74 0.41 -0.94"}, "run_times": ["a search for a fragment's poses with the learned potential PET-MAD (57 atoms): 457 s on 16 vCPUs (Intel Xeon).", "relaxations with a learned potential, and not DFT (57 atoms): 14 s on one shared H100.", "rev-vdW-DF2 relaxation of a slab, 3 runs (54 to 57 atoms): 20 to 104 s each on 16 vCPUs (AMD EPYC, Intel Xeon).", "rev-vdW-DF2 single point on a slab, with a search for lower electronic states, 3 runs (54 to 57 atoms): 14 to 255 s each on 16 vCPUs (AMD EPYC, Intel Xeon).", "r²SCAN+rVV10 single point on a slab, with a search for lower electronic states, 2 runs (54 to 57 atoms): 64 to 105 s each on 16 vCPUs (AMD EPYC, Intel Xeon).", "optB88-vdW single point on a slab, with a search for lower electronic states, 2 runs (54 to 57 atoms): 19 to 36 s each on 16 vCPUs (AMD EPYC).", "RPBE single point on a slab, with a search for lower electronic states, 2 runs (54 to 57 atoms): 16 to 27 s each on 16 vCPUs (AMD EPYC).", "rev-vdW-DF2 force constants of an adsorbate by finite differences in the DFT code (57 atoms): 184 s on 16 vCPUs (Intel Xeon)."]}